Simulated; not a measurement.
{"material": "amorphous Ge₄₇Se₃₀Te₂₃", "family": "selector and phase-change alloys", "design": {"base": "Ge", "second": "Te", "second_percent": 23, "third": "Se", "third_percent": 30, "fourth": null, "fourth_percent": 0}, "nominal_atomic_percent": {"Ge": 47.0, "Se": 30.0, "Te": 23.0}, "method": "One cell of this glass, which learned potentials quenched from the melt and DFT then relaxed. One cell's values scatter about the glass's. The melts were cooled under a load, which was chosen to bring six trial glasses near their measured densities. So fast a quench leaves more disorder than a real glass has, and the composition may really crystallise or unmix. VASP then calculated the cells in r²SCAN+rVV10 at one k-point, without spin. A cell counts as relaxed if no force is over 0.15 eV/Å. A learned potential proposes how the ions follow a strain or a field, and directions in which it slides are pinned. That can leave one cell's modulus a fifth too high. The moduli are Voigt's averages, an upper bound. Neighbours are counted within 0.4 Å of the sum of their covalent radii but not across four-membered rings, and their means are over the atoms. The mean bond length averages each kind of bond's median. The formation energy is from the elements' crystals and molecules, whose runs had their own cutoff and k-meshes, with no correction. The electrons' responses are plain r²SCAN's. The spectrum is of independent electrons on a finer mesh, with the empty bands raised by HSE06's shift. Tauc's line is fitted where α is 100,000 to 400,000 per cm. The index is at 1550 nm, from that spectrum alone. The index leaves out the defects' absorption, below the Tauc gap or under 0.25 eV in r²SCAN. A nearly gapless cell's index can be a fifth from the others'.", "check_against_measurements": {"summary": "Against measurements on chalcogenide films and glasses, this method's mean error, and its root-mean-square error in a change, were: density 3% low and 4% (32 cases, and 1 with no value); Young's modulus 14% low and 20% (32 cases); index 7% high and 11% (18 cases); dielectric constant κ 4% high and 24% (8 cases, and 2 with no value); Tauc gap 22% low and 29% (27 cases). Over amorphous materials of all sorts, they were 1% high and 2% for 50 bond lengths, and 1% high and 13% for 53 coordination numbers. Between like materials the Tauc gap did no better than predicting no change. There were too few cases to judge dielectric constant κ. No formation energy or thermal conductivity was compared.", "properties": {"density": {"bar": "met", "least_change_taken_as_resolved": "10%"}, "Young's modulus": {"bar": "missed, with an error in a change of 20%, against a bar of 13% and 44% for predicting no change", "least_change_taken_as_resolved": "22%"}, "refractive index": {"bar": "missed, with an error in a change of 11%, against a bar of 3.5% and 22% for predicting no change", "least_change_taken_as_resolved": "13%"}, "mean bond length": {"bar": "missed, with an error in a change of 2.7% among films, against a bar of 2% and 22% for predicting no change", "least_change_taken_as_resolved": "4%"}, "mean coordination number": {"bar": "missed, with an error in a change of 13% (15% among films), against a bar of 10% and 69% for predicting no change", "least_change_taken_as_resolved": "17%"}}, "failed": {"Tauc gap, between like materials": "an error in a change of 29%, against a bar of 9% and 24% for predicting no change"}}, "atoms_in_the_cell": {"Ge": 47, "Se": 30, "Te": 23}, "density_g_per_cm3": 5.007, "youngs_modulus_gpa": 25.162, "mean_coordination": 2.92, "mean_bond_length_angstrom": 2.591, "formation_energy_ev_per_atom": -0.057, "bulk_modulus_gpa": 19.837, "shear_modulus_gpa": 9.763, "failures": [], "structure_from_the_learned_potential": {"cubic_cell_side_angstrom": 14.204, "positions_angstrom": {"Ge": [[4.362, 2.57, 10.018], [3.057, 3.876, 13.998], [0.752, 2.979, 2.951], [13.365, 11.457, 2.799], [1.226, 7.554, 10.689], [9.368, 11.986, 2.867], [6.245, 3.766, 12.898], [0.92, 5.042, 10.589], [9.315, 4.74, 0.398], [9.1, 3.576, 11.075], [5.426, 0.397, 13.944], [1.426, 0.81, 8.078], [0.733, 12.332, 10.365], [10.957, 11.668, 11.828], [13.685, 4.038, 4.906], [5.072, 13.72, 7.203], [4.416, 7.109, 5.601], [1.899, 13.226, 4.828], [1.988, 8.452, 8.352], [1.886, 1.637, 11.809], [6.809, 12.454, 10.711], [11.0, 8.045, 6.272], [1.264, 6.767, 4.204], [11.276, 8.65, 9.735], [7.805, 13.564, 14.181], [4.062, 9.595, 11.778], [5.233, 1.611, 5.819], [12.398, 13.648, 7.941], [12.478, 5.898, 2.353], [13.123, 0.52, 0.216], [11.553, 5.661, 11.671], [12.139, 10.676, 4.85], [6.058, 5.743, 1.952], [10.707, 3.286, 7.52], [7.536, 10.0, 10.484], [11.614, 5.728, 7.992], [12.602, 12.228, 13.669], [5.711, 11.517, 2.749], [7.084, 0.6, 3.484], [7.773, 8.462, 8.385], [7.918, 1.555, 8.398], [1.954, 12.002, 14.15], [9.128, 6.538, 3.554], [6.659, 7.94, 5.307], [3.142, 4.349, 7.064], [11.254, 0.924, 4.494], [2.345, 4.946, 2.969]], "Se": [[11.512, 5.022, 4.352], [5.422, 3.227, 7.718], [13.828, 7.796, 2.82], [8.26, 4.351, 2.551], [2.559, 7.997, 12.629], [7.372, 12.479, 4.406], [11.86, 10.683, 1.131], [13.166, 9.341, 6.461], [13.507, 4.099, 1.277], [1.987, 3.442, 9.099], [0.445, 5.796, 6.263], [6.99, 2.142, 11.324], [6.974, 8.001, 2.906], [0.31, 11.06, 12.684], [2.964, 6.034, 0.979], [4.33, 4.848, 12.084], [6.25, 8.748, 12.107], [10.342, 9.293, 4.13], [10.273, 1.829, 9.464], [5.071, 13.911, 2.14], [9.968, 6.42, 9.732], [0.793, 3.797, 12.645], [9.752, 9.533, 11.708], [7.675, 5.667, 13.139], [6.675, 9.854, 6.622], [2.714, 8.55, 4.797], [5.944, 2.653, 0.739], [9.852, 9.662, 7.85], [12.883, 4.398, 9.917], [4.129, 11.453, 13.38]], "Te": [[3.998, 11.832, 5.772], [10.424, 2.787, 13.341], [13.223, 7.77, 12.083], [3.689, 14.082, 9.425], [1.661, 10.801, 2.258], [4.674, 4.798, 4.27], [10.689, 6.944, 0.757], [12.95, 2.101, 6.553], [10.805, 12.777, 5.848], [13.844, 0.607, 10.802], [8.116, 5.993, 6.12], [1.677, 0.436, 0.137], [0.548, 12.517, 7.185], [7.496, 12.974, 8.131], [13.419, 14.061, 2.888], [9.426, 0.421, 1.796], [9.13, 13.562, 11.781], [7.752, 11.067, 0.787], [2.541, 1.622, 5.562], [3.557, 10.383, 9.383], [4.137, 6.707, 8.198], [8.88, 2.232, 5.904], [12.392, 11.456, 9.63]]}}, "structure_relaxed_by_dft": {"cubic_cell_side_angstrom": 14.246, "positions_angstrom": {"Ge": [[4.328, 2.525, 10.0], [3.074, 3.847, 14.03], [0.728, 3.0, 2.876], [13.501, 11.418, 2.8], [1.189, 7.525, 10.808], [9.386, 12.05, 2.917], [6.233, 3.861, 12.874], [0.944, 4.981, 10.619], [9.287, 4.769, 0.424], [9.225, 3.574, 11.154], [5.407, 0.471, 14.141], [1.454, 0.741, 8.115], [0.729, 12.292, 10.411], [10.876, 11.78, 11.896], [13.702, 3.993, 4.876], [5.172, 13.651, 7.253], [4.457, 7.197, 5.643], [1.953, 13.248, 4.791], [1.928, 8.304, 8.403], [1.998, 1.575, 11.818], [6.751, 12.47, 10.731], [11.143, 8.068, 6.375], [1.279, 6.76, 4.21], [11.37, 8.698, 9.771], [7.862, 13.737, 0.118], [4.05, 9.651, 11.741], [5.238, 1.426, 5.823], [12.439, 13.692, 7.9], [12.49, 5.915, 2.365], [12.918, 0.465, 0.322], [11.503, 5.584, 11.647], [12.282, 10.635, 4.874], [6.05, 5.823, 1.94], [10.723, 3.304, 7.632], [7.568, 10.033, 10.477], [11.698, 5.747, 7.994], [12.52, 12.271, 13.777], [5.678, 11.831, 2.991], [6.767, 0.985, 3.589], [7.861, 8.497, 8.354], [7.992, 1.501, 8.485], [1.905, 12.072, 14.098], [9.128, 6.593, 3.558], [6.71, 8.041, 5.301], [3.219, 4.296, 7.036], [11.292, 0.932, 4.544], [2.362, 4.96, 2.964]], "Se": [[11.527, 4.952, 4.343], [5.491, 3.097, 7.633], [13.864, 7.799, 2.854], [8.226, 4.403, 2.577], [2.54, 8.121, 12.705], [7.446, 12.954, 4.428], [11.883, 10.674, 1.199], [13.321, 9.346, 6.525], [13.529, 4.175, 1.215], [1.974, 3.417, 9.048], [0.479, 5.725, 6.247], [7.016, 2.211, 11.353], [6.996, 8.086, 2.908], [0.183, 11.085, 12.753], [2.969, 6.031, 0.957], [4.273, 4.882, 12.077], [6.223, 8.77, 12.09], [10.474, 9.225, 4.224], [10.361, 1.79, 9.577], [4.805, 14.149, 2.297], [10.01, 6.508, 9.703], [0.824, 3.667, 12.639], [9.77, 9.589, 11.681], [7.696, 5.743, 13.164], [6.876, 9.987, 6.549], [2.668, 8.57, 4.886], [5.869, 2.806, 0.714], [9.974, 9.734, 7.919], [12.939, 4.35, 9.947], [4.044, 11.664, 13.172]], "Te": [[4.063, 11.841, 5.745], [10.352, 2.722, 13.502], [13.261, 7.567, 12.281], [3.76, 14.047, 9.44], [1.787, 10.811, 2.14], [4.69, 4.877, 4.269], [10.69, 6.981, 0.786], [13.007, 2.148, 6.636], [10.885, 12.757, 5.803], [14.007, 0.594, 10.707], [8.135, 6.061, 6.122], [1.61, 0.447, 0.092], [0.571, 12.505, 7.189], [7.598, 12.963, 8.188], [13.533, 14.044, 2.915], [9.955, 0.192, 1.608], [8.968, 13.613, 11.837], [7.671, 11.238, 0.877], [2.598, 1.59, 5.436], [3.489, 10.296, 9.292], [4.169, 6.635, 8.227], [8.977, 2.119, 5.973], [12.388, 11.595, 9.716]]}}, "run_times": ["melt and quench on a learned NEP in LAMMPS, and an anneal on PET-MAD-S 1.6, 6 runs (100 atoms): 951 to 995 s each on 4 vCPUs (AMD EPYC).", "r²SCAN+rVV10 relaxation in VASP, 6 runs (100 atoms): 375 to 974 s each on 16 vCPUs (AMD EPYC).", "r²SCAN response to a field in VASP, 2 runs (100 atoms): 2,361 to 2,533 s each on 16 vCPUs (AMD EPYC).", "r²SCAN+rVV10 force constants in VASP, 2 runs (100 atoms): 327 to 810 s each on 16 vCPUs (AMD EPYC, Intel Xeon).", "r²SCAN+rVV10 elastic constants in VASP, 6 runs (100 atoms): 532 to 1,382 s each on 16 vCPUs (AMD EPYC, Intel Xeon).", "HSE06 levels in VASP, 4 runs (100 atoms): 115 to 309 s each on 16 vCPUs (AMD EPYC, Intel Xeon).", "r²SCAN optical spectrum in VASP, 4 runs (100 atoms): 393 to 788 s each on 16 vCPUs (AMD EPYC, Intel Xeon).", "r²SCAN response to a field in VASP, with no result, 2 runs: 3,949 to 7,659 s each on 16 vCPUs (AMD EPYC, Intel Xeon)."]}